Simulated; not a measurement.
{"formula": "Cs2RbPdO2", "space_group": "Pnnm", "property": "Bader charges", "method": {"name": "r²SCAN+rVV10, with Bader's analysis of the density", "program": "our DFT code", "known_error": "In our tests on over 100 crystals, our DFT code's and VASP's mean charges of an element differed by 0.01 e in the median, and by about 0.3 e at most, in perchlorates, where our DFT code's match a calculation with all the electrons."}, "notes": ["A Bader charge is not an oxidation state: in a salt it's usually smaller, and in an alloy it also counts how the atoms share the space.", "Our own script averages the atoms' charges, and gives any maximum of the density on a bond between two like atoms of a non-metal or metalloid to those atoms.", "The remaining notes are on the crystal's structure and ground state.", "Without a U, the gap in r²SCAN+rVV10 of a compound with moments on an open d shell can be several times too narrow.", "r²SCAN+rVV10 can choose the wrong magnetic order, or give one to a crystal that really has none."], "values": {"mean_charges_e": {"Cs": 0.75, "Rb": 0.81, "Pd": 0.08, "O": -1.19}, "mean_basin_volumes_Å3": {"Cs": 34.6, "Rb": 26.8, "Pd": 30.8, "O": 16.5}}, "structure": {"cell": {"a": 6.235, "b": 11.362, "c": 4.507}, "sites": [["Cs", "4g", 0.3899, 0.2368, 0], ["Rb", "2a", 0, 0, 0], ["Pd", "2c", 0, 0.5, 0], ["O", "4g", 0.2515, 0.6016, 0]], "relaxed_in": "r²SCAN+rVV10", "starting_structure": "a calculated one from the Alexandria database"}, "ground_state": {"method": "r²SCAN+rVV10", "program": "our DFT code", "energy_above_hull_meV_per_atom": 77, "magnetic_order": "antiferromagnetic"}, "run_times": {"this_property": ["Our DFT code, r²SCAN+rVV10 single point with Bader charges (24 atoms, 144 k-points, spin-polarised): 3.3 min on 16 vCPUs (Intel Xeon)."]}}